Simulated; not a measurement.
{"series": "Ions by the loss of OH from SnMeₙ(OH), in the gas", "what_changes": "the number of Me ligands, n", "about": "These values are gathered from the members' own records, and the series may have further members that aren't given here. A pair of members is compared in the methods that have both. The methods disagree on it if two put it in opposite orders, each by more than any stated margin, and it's otherwise too close to tell if one is within that margin. Signs are counted likewise. A percentage is null where the mean size is within the margin. Agreement between methods doesn't show that they're right.", "quantities": [{"quantity": "the threshold at 0 K of dissociative attachment, with the electron on what is lost, in eV", "methods_and_checks": ["A threshold is the least energy that an electron has to bring for the parts at rest, with no barrier or resonance calculated, and a negative one means that the step gives out energy. Single points in PySCF, in a triple-zeta basis with diffuse functions (quadruple zeta for CCSD(T)), on ωB97X-D3(BJ) structures, with a shared spin–orbit shift and, unless the value is vertical, zero-point energy. A member may never have been made. Each ion has the lowest form that any start reached. Other isomers weren't searched for, and may lie lower. Thresholds of attachment aren't checked against measurements."], "members": [{"member": "e⁻ + Sn(OH) → Sn + OH⁻", "note": "One determinant may give only part of the spin–orbit lowering of the free Sn, so thresholds that produce it may be too high.", "ωB97M-V": 2.01, "PBE0-D3(BJ)": 2.05, "r²SCAN-D4": 2.11, "B2GP-PLYP-D3(BJ)": 1.99, "CCSD(T)": 1.94}, {"member": "e⁻ + SnMe(OH) → SnMe + OH⁻", "ωB97M-V": 2.21, "PBE0-D3(BJ)": 2.23, "r²SCAN-D4": 2.27, "B2GP-PLYP-D3(BJ)": 2.2, "CCSD(T)": 2.2}, {"member": "e⁻ + SnMe2(OH) → SnMe2 + OH⁻", "ωB97M-V": 1.11, "PBE0-D3(BJ)": 1.23, "r²SCAN-D4": 1.31, "B2GP-PLYP-D3(BJ)": 1.05, "CCSD(T)": 1.05}, {"member": "e⁻ + SnMe3(OH) → SnMe3 + OH⁻", "ωB97M-V": 2.38, "PBE0-D3(BJ)": 2.36, "r²SCAN-D4": 2.32, "B2GP-PLYP-D3(BJ)": 2.33, "CCSD(T)": 2.38}], "agreement": {"margin": 0.05, "all methods": {"on_each_member's_sign": {"agree": 4, "disagree": 0}, "on_each_pair's_order": {"agree": 5, "disagree": 0, "too_close_to_tell": 1}}, "PBE0-D3(BJ) against ωB97M-V": {"on_each_member's_sign": {"agree": 4, "disagree": 0}, "on_each_pair's_order": {"agree": 6, "disagree": 0}, "mean_difference": 0.04, "mean_absolute_difference_as_percent_of_the_mean_size": 2.6, "mean_absolute_difference_in_changes_between_members_as_percent_of_their_mean_size": 11.0}, "r²SCAN-D4 against ωB97M-V": {"on_each_member's_sign": {"agree": 4, "disagree": 0}, "on_each_pair's_order": {"agree": 5, "disagree": 0, "too_close_to_tell": 1}, "mean_difference": 0.075, "mean_absolute_difference_as_percent_of_the_mean_size": 5.4, "mean_absolute_difference_in_changes_between_members_as_percent_of_their_mean_size": 20.4}, "B2GP-PLYP-D3(BJ) against ωB97M-V": {"on_each_member's_sign": {"agree": 4, "disagree": 0}, "on_each_pair's_order": {"agree": 6, "disagree": 0}, "mean_difference": -0.035, "mean_absolute_difference_as_percent_of_the_mean_size": 1.8, "mean_absolute_difference_in_changes_between_members_as_percent_of_their_mean_size": 4.5}, "CCSD(T) against ωB97M-V": {"on_each_member's_sign": {"agree": 4, "disagree": 0}, "on_each_pair's_order": {"agree": 6, "disagree": 0}, "mean_difference": -0.035, "mean_absolute_difference_as_percent_of_the_mean_size": 1.8, "mean_absolute_difference_in_changes_between_members_as_percent_of_their_mean_size": 6.5}}}, {"quantity": "the threshold at 0 K of dissociative ionisation, in eV", "methods_and_checks": ["A threshold is the least energy that an electron has to bring for the parts at rest, with no barrier or resonance calculated, and a negative one means that the step gives out energy. Single points in PySCF, in a triple-zeta basis with diffuse functions (quadruple zeta for CCSD(T)), on ωB97X-D3(BJ) structures, with a shared spin–orbit shift and, unless the value is vertical, zero-point energy. A member may never have been made. Each ion has the lowest form that any start reached. Other isomers weren't searched for, and may lie lower. The check that follows covers only the members that are marked as within it. On 16 measured thresholds of dissociative ionisation (of halomethanes, three hydrides and three carbonyls), ωB97M-V is off by a mean of 0.25 eV (2.1%), which passes the limit of 3% that was set beforehand, as do its trends."], "members": [{"member": "e⁻ + Sn(OH) → Sn⁺ + OH + 2 e⁻", "ωB97M-V": 10.75, "PBE0-D3(BJ)": 10.79, "r²SCAN-D4": 10.97, "B2GP-PLYP-D3(BJ)": 10.79, "CCSD(T)": 10.85}, {"member": "e⁻ + SnMe(OH) → SnMe⁺ + OH + 2 e⁻", "ωB97M-V": 10.64, "PBE0-D3(BJ)": 10.59, "r²SCAN-D4": 10.75, "B2GP-PLYP-D3(BJ)": 10.66, "CCSD(T)": 10.75}, {"member": "e⁻ + SnMe2(OH) → SnMe2⁺ + OH + 2 e⁻", "ωB97M-V": 10.47, "PBE0-D3(BJ)": 10.37, "r²SCAN-D4": 10.48, "B2GP-PLYP-D3(BJ)": 10.45, "CCSD(T)": 10.59}, {"member": "e⁻ + SnMe3(OH) → SnMe3⁺ + OH + 2 e⁻", "ωB97M-V": 10.38, "PBE0-D3(BJ)": 10.23, "r²SCAN-D4": 10.34, "B2GP-PLYP-D3(BJ)": 10.36, "CCSD(T)": 10.52}], "agreement": {"margin": 0.05, "all methods": {"on_each_member's_sign": {"agree": 4, "disagree": 0}, "on_each_pair's_order": {"agree": 6, "disagree": 0}}, "PBE0-D3(BJ) against ωB97M-V": {"on_each_member's_sign": {"agree": 4, "disagree": 0}, "on_each_pair's_order": {"agree": 6, "disagree": 0}, "mean_difference": -0.065, "mean_absolute_difference_as_percent_of_the_mean_size": 0.8, "mean_absolute_difference_in_changes_between_members_as_percent_of_their_mean_size": 48.4}, "r²SCAN-D4 against ωB97M-V": {"on_each_member's_sign": {"agree": 4, "disagree": 0}, "on_each_pair's_order": {"agree": 6, "disagree": 0}, "mean_difference": 0.075, "mean_absolute_difference_as_percent_of_the_mean_size": 0.9, "mean_absolute_difference_in_changes_between_members_as_percent_of_their_mean_size": 68.8}, "B2GP-PLYP-D3(BJ) against ωB97M-V": {"on_each_member's_sign": {"agree": 4, "disagree": 0}, "on_each_pair's_order": {"agree": 6, "disagree": 0}, "mean_difference": 0.005, "mean_absolute_difference_as_percent_of_the_mean_size": 0.2, "mean_absolute_difference_in_changes_between_members_as_percent_of_their_mean_size": 17.2}, "CCSD(T) against ωB97M-V": {"on_each_member's_sign": {"agree": 4, "disagree": 0}, "on_each_pair's_order": {"agree": 6, "disagree": 0}, "mean_difference": 0.117, "mean_absolute_difference_as_percent_of_the_mean_size": 1.1, "mean_absolute_difference_in_changes_between_members_as_percent_of_their_mean_size": 10.2}}}, {"quantity": "the threshold at 0 K of dissociative attachment, with the electron on what remains, in eV", "methods_and_checks": ["A threshold is the least energy that an electron has to bring for the parts at rest, with no barrier or resonance calculated, and a negative one means that the step gives out energy. Single points in PySCF, in a triple-zeta basis with diffuse functions (quadruple zeta for CCSD(T)), on ωB97X-D3(BJ) structures, with a shared spin–orbit shift and, unless the value is vertical, zero-point energy. A member may never have been made. Each ion has the lowest form that any start reached. Other isomers weren't searched for, and may lie lower. Thresholds of attachment aren't checked against measurements."], "members": [{"member": "e⁻ + Sn(OH) → Sn⁻ + OH", "ωB97M-V": 2.6, "PBE0-D3(BJ)": 2.38, "r²SCAN-D4": 2.36, "B2GP-PLYP-D3(BJ)": 2.61, "CCSD(T)": 2.48}, {"member": "e⁻ + SnMe(OH) → SnMe⁻ + OH", "ωB97M-V": 3.09, "PBE0-D3(BJ)": 2.87, "r²SCAN-D4": 2.84, "B2GP-PLYP-D3(BJ)": 3.1, "CCSD(T)": 3.05}, {"member": "e⁻ + SnMe2(OH) → SnMe2⁻ + OH", "ωB97M-V": 2.1, "PBE0-D3(BJ)": 2.02, "r²SCAN-D4": 2.04, "B2GP-PLYP-D3(BJ)": 2.08, "CCSD(T)": 2.07}, {"member": "e⁻ + SnMe3(OH) → SnMe3⁻ + OH", "ωB97M-V": 2.52, "PBE0-D3(BJ)": 2.47, "r²SCAN-D4": 2.42, "B2GP-PLYP-D3(BJ)": 2.51, "CCSD(T)": 2.53}], "agreement": {"margin": 0.05, "all methods": {"on_each_member's_sign": {"agree": 4, "disagree": 0}, "on_each_pair's_order": {"agree": 5, "disagree": 1}}, "PBE0-D3(BJ) against ωB97M-V": {"on_each_member's_sign": {"agree": 4, "disagree": 0}, "on_each_pair's_order": {"agree": 5, "disagree": 1}, "mean_difference": -0.142, "mean_absolute_difference_as_percent_of_the_mean_size": 5.5, "mean_absolute_difference_in_changes_between_members_as_percent_of_their_mean_size": 21.3}, "r²SCAN-D4 against ωB97M-V": {"on_each_member's_sign": {"agree": 4, "disagree": 0}, "on_each_pair's_order": {"agree": 5, "disagree": 1}, "mean_difference": -0.163, "mean_absolute_difference_as_percent_of_the_mean_size": 6.3, "mean_absolute_difference_in_changes_between_members_as_percent_of_their_mean_size": 23.3}, "B2GP-PLYP-D3(BJ) against ωB97M-V": {"on_each_member's_sign": {"agree": 4, "disagree": 0}, "on_each_pair's_order": {"agree": 6, "disagree": 0}, "mean_difference": -0.0025, "mean_absolute_difference_as_percent_of_the_mean_size": 0.5, "mean_absolute_difference_in_changes_between_members_as_percent_of_their_mean_size": 3.6}, "CCSD(T) against ωB97M-V": {"on_each_member's_sign": {"agree": 4, "disagree": 0}, "on_each_pair's_order": {"agree": 5, "disagree": 0, "too_close_to_tell": 1}, "mean_difference": -0.045, "mean_absolute_difference_as_percent_of_the_mean_size": 1.9, "mean_absolute_difference_in_changes_between_members_as_percent_of_their_mean_size": 13.1}}}]}